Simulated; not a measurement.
{"formula": "BaPd4F12", "space_group": "Im-3m", "property": "plasma frequency and Fermi velocity", "method": {"name": "r²SCAN", "program": "The DFT code and BoltzTraP2 26.3.1", "known_error": "In our tests on 28 metals, its plasma frequencies missed the measured ones by 13% in the median and were mostly too high, most of all in the magnets Fe and FeSn, at 1.7 and 2.6 times the measured."}, "notes": ["BoltzTraP2 interpolated the bands from 6859 irreducible k-points. The sums over the Fermi surface are at 300 K, without spin–orbit coupling, averaged over magnetic domains. The plasma frequency is Drude's, unscreened. All electrons are taken to have one mean free path λ, which isn't calculated. Correlations that make electrons heavier are left out.", "These are the figures of the magnetic order that is given, and can change much with that order.", "The remaining notes are on the crystal's structure and ground state.", "Without a U, r²SCAN can turn an insulating oxide or halide with moments into a metal.", "r²SCAN can give a metal moments that are too large, or that the real one lacks, and can choose the wrong order."], "caution": "The crystal's structure or ground state is in some doubt; see the notes after the results.", "values": {"plasma_frequency_eV": 2.18, "rms_fermi_velocity_1e5_m_per_s": 4.52, "resistivity_times_mean_free_path_1e-16_ohm_m2": 50.3}, "structure": {"cell": {"a": 8.28}, "sites": [["Ba", "2a", 0, 0, 0], ["Pd", "8c", 0.25, 0.25, 0.25], ["F", "24h", 0, 0.2372, 0.2372]], "relaxed_in": "r²SCAN", "starting_structure": "a calculated one from the Open Quantum Materials Database"}, "ground_state": {"method": "r²SCAN", "program": "dft", "energy_above_hull_meV_per_atom": 75, "magnetic_order": "antiferromagnetic"}, "notes_on_the_results": {"notes": ["On their own k-mesh, these sums have 0.15 states per eV and atom at the Fermi level.", "The remaining notes are on the crystal's structure and ground state.", "In its magnetic order, a distortion strains the crystal by up to 1.8% and shifts atoms by up to 0.02 Å, which is averaged out in the structure that is given."]}, "run_times": {"this_property": ["r²SCAN single point with band energies, 28 runs (17 atoms, 768 k-points, spin-polarised): from 34 s (bands at 57 k-points) to 2.0 min (bands at 477 k-points) on 16 vCPUs (AMD EPYC), summing to 36 min.", "BoltzTraP2, band interpolation and Boltzmann transport, 5 runs (17 atoms, 10 bands): from 3 s (57 irreducible k-points) to 40 s (2,385 irreducible k-points) on 4 vCPUs (AMD EPYC), summing to 59 s.", "BoltzTraP2, band interpolation and Boltzmann transport (17 atoms, 10 bands, 6,859 irreducible k-points): 2.4 min on 32 vCPUs (AMD EPYC).", "Together these used 11 vCPU-hours."]}}